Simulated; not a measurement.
{"series": "Knocking atoms off α-quartz SiO₂(0001) with 9.7 geminal silanols per nm², then modified (added HF: 1 in the cell, or 0.7 per nm²), along the normal", "what_changes": "the kicked atoms", "about": "These values are gathered from the members' own records, and the series may have further members that aren't given here. A pair of members is compared in the methods that have both. The methods disagree on it if two put it in opposite orders, each by more than any stated margin, and it's otherwise too close to tell if one is within that margin. Signs are counted likewise. A percentage is null where the mean size is within the margin. Agreement between methods doesn't show that they're right.", "quantities": [{"quantity": "the least kick that takes it off, in eV", "methods_and_checks": ["Molecular dynamics in r²SCAN in VASP, on few k-points, with each threshold found to within 3%. Where surfaces are compared, each has one site, chosen for its few bonds to the host, and beside a foreign atom if any is. It needn't be the easiest site. A group's atoms all get the same velocity, and the threshold for a recoil of just one of them could be quite different. A sample was searched again in other functionals. Three thresholds in r²SCAN were checked against electron-beam damage. A threshold's largest part is the energy to free an atom, which was checked by 24 elements' cohesive energies, without zero-point or spin–orbit terms. In r²SCAN those are a mean of 0.36 eV (6%) off, and the differences between elements 0.51 eV (25%), of which 94% have the right sign. The three thresholds meet the marks that were set beforehand, and those differences miss theirs, of 20%. Neither check has a surface of this sort, so it's unchecked."], "members": [{"member": "F from atom 140, with 1 bond to Si", "r²SCAN": 10.0}, {"member": "H₂O from atom 133, with 0 bonds to the rest", "note": "Its own record lists doubts.", "r²SCAN": 0.785}, {"member": "Si from atom 117, with 4 bonds to F and O", "note": "SiF(OH) leaves.", "r²SCAN": 19.1}, {"member": "SiF(OH) from atom 117, with 2 bonds to O", "note": "SiFO(OH) leaves. Its own record lists doubts.", "r²SCAN": 18.0}]}, {"quantity": "the frozen removal energy, in eV", "methods_and_checks": ["In VASP, on few k-points. The energy to take the kicked atoms far away with every atom frozen, theirs and the slab's, as single points on the r²SCAN structure. The slab and the free atoms are each neutral, and each the lowest that a few starting spins led to. The other methods start from r²SCAN's electronic states, and only rVV10 has long-range dispersion. Nothing relaxes, so it's more than a desorption energy. It can't be measured."], "members": [{"member": "F from atom 140, with 1 bond to Si", "r²SCAN": 7.09, "r²SCAN+rVV10": 7.15, "PBEsol": 7.37, "RPBE": 6.67, "HSE06": 6.92}, {"member": "H₂O from atom 133, with 0 bonds to the rest", "note": "Its own record lists doubts.", "r²SCAN": 0.78, "r²SCAN+rVV10": 0.87, "PBEsol": 0.78, "RPBE": 0.45, "HSE06": 0.68}, {"member": "Si from atom 117, with 4 bonds to F and O", "r²SCAN": 21.54, "r²SCAN+rVV10": 21.68, "PBEsol": 21.78, "RPBE": 19.9, "HSE06": 21.51}, {"member": "SiF(OH) from atom 117, with 2 bonds to O", "note": "Its own record lists doubts.", "r²SCAN": 11.14, "r²SCAN+rVV10": 11.44, "PBEsol": 11.09, "RPBE": 9.59, "HSE06": 10.83}], "agreement": {"margin": 0.1, "all methods": {"on_each_member's_sign": {"agree": 4, "disagree": 0}, "on_each_pair's_order": {"agree": 6, "disagree": 0}}, "r²SCAN+rVV10 against r²SCAN": {"on_each_member's_sign": {"agree": 4, "disagree": 0}, "on_each_pair's_order": {"agree": 6, "disagree": 0}, "mean_difference": 0.147, "mean_absolute_difference_as_percent_of_the_mean_size": 1.5, "mean_absolute_difference_in_changes_between_members_as_percent_of_their_mean_size": 1.2}, "PBEsol against r²SCAN": {"on_each_member's_sign": {"agree": 4, "disagree": 0}, "on_each_pair's_order": {"agree": 6, "disagree": 0}, "mean_difference": 0.118, "mean_absolute_difference_as_percent_of_the_mean_size": 1.4, "mean_absolute_difference_in_changes_between_members_as_percent_of_their_mean_size": 1.9}, "RPBE against r²SCAN": {"on_each_member's_sign": {"agree": 4, "disagree": 0}, "on_each_pair's_order": {"agree": 6, "disagree": 0}, "mean_difference": -0.985, "mean_absolute_difference_as_percent_of_the_mean_size": 9.7, "mean_absolute_difference_in_changes_between_members_as_percent_of_their_mean_size": 7.6}, "HSE06 against r²SCAN": {"on_each_member's_sign": {"agree": 4, "disagree": 0}, "on_each_pair's_order": {"agree": 6, "disagree": 0}, "mean_difference": -0.152, "mean_absolute_difference_as_percent_of_the_mean_size": 1.5, "mean_absolute_difference_in_changes_between_members_as_percent_of_their_mean_size": 1.4}}}]}